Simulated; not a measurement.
{"formula": "K4ScPu3O8", "space_group": "R-3m", "property": "band gap", "method": {"name": "HSE06, without phonons or spin–orbit coupling", "program": "dft", "known_error": "We have no test on such magnets, and in our tests on four magnetic dioxides of actinides HSE06 missed the measured gap by 0.3 eV on average."}, "notes": ["Whether the gap is direct is left open, since the calculated cell is nearly 4 copies of a smaller one, whose bands it folds together.", "HSE06 with spin–orbit coupling isn't set up here for magnets.", "Spin–orbit coupling, which is left out, splits a partly filled f shell, and may change this gap markedly.", "The remaining notes are on the crystal's structure and ground state.", "A partly filled 5f shell has several states in r²SCAN, and a calculation can end in one that is up to 0.1 eV per atom above the lowest, with another gap and another ranking of the magnetic orders.", "r²SCAN puts the filled 5f levels of plutonium too high and the empty ones too low, so the real gap may be much wider than r²SCAN's, as it was by 1.5 to 2 eV in our tests of three dioxides.", "The ground state's two gaps alone don't show whether spin–orbit coupling has inverted the bands.", "r²SCAN can choose the wrong magnetic order, or give one to a crystal that really has none."], "caution": "The crystal's structure or ground state is in some doubt; see the notes after the results.", "values": {"band_gap_eV": 1.89, "gap_type": null, "least_direct_gap_eV": null, "band_gap_with_spin_orbit_eV": null}, "structure": {"cell": {"a": 6.992, "c": 18.566}, "sites": [["K", "3a", 0, 0, 0], ["K", "9e", 0.5, 0, 0], ["Sc", "3b", 0, 0, 0.5], ["Pu", "9d", 0.5, 0, 0.5], ["O", "6c", 0, 0, 0.2327], ["O", "18h", 0.1563, 0.8437, 0.5611]], "relaxed_in": "r²SCAN", "starting_structure": "a calculated one from the Alexandria database"}, "ground_state": {"method": "r²SCAN", "program": "dft", "energy_above_hull_meV_per_atom": 22, "band_gap_eV": 0.53, "band_gap_with_spin_orbit_eV": 0.3, "magnetic_order": "ferromagnetic", "kind_of_order_is_decided_in_this_method": false}, "notes_on_the_results": {"notes": ["The remaining notes are on the crystal's structure and ground state.", "The ground state's moments on plutonium are the spins alone, without the orbital moments that spin–orbit coupling brings. The real moments on plutonium, and their order, may be quite different, or they may vanish.", "The magnetic order is undecided, since the lowest states are too close to rank with confidence.", "The gap depends on the order: in r²SCAN and on the same k-points, another state, with opposed spins and no net moment, has a gap that is 0.20 eV wider."]}, "run_times": {"this_property": ["HSE06 single point with band energies, 2 runs (16 atoms, 3×3×3 k-mesh, bands at 4 k-points, spin-polarised): 3.2 to 3.4 min each on 16 vCPUs (Intel Xeon).", "PBEsol+U single point, 2 runs (16 atoms, 16 k-points, spin-polarised): 13 to 16 s each on 4 vCPUs (Intel Xeon).", "PBEsol+U search for the lowest filling of the orbitals (16 atoms, 16 k-points, spin-polarised, light settings): 98 s on 4 vCPUs (Intel Xeon).", "Together these used 1.9 vCPU-hours."]}}